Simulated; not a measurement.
{"formula": "C28H22N8O6", "space_group": "P-1", "property": "relaxed structure and formation energy", "method": {"name": "r²SCAN+rVV10", "program": "dft", "known_error": "On molecular and organic crystals with hydrogen in our tests, none with a Hubbard U, it put 14 formation energies 0.1 eV per atom below their measured enthalpies, and made volumes 5% too small, on average. Its competing phases and elements may have used any of our builds. Put on one zero, their energies agreed within 0.13 meV per atom in nine of ten, but about one magnetic run in fifty ended in another state."}, "notes": ["The hull is built from a list of measured and predicted phases of these elements, in the same method. Most of those were relaxed by a learned potential and then loosely by DFT, which in a few left the potential's cell as it was.", "The formation energy leaves out zero-point energy, which matters with so much hydrogen.", "The cohesive energy is relative to free atoms, and not to free molecules.", "An organic compound can lie far above the hull and still keep, since its bonds change only over high barriers.", "The groups are judged by their atoms' distances, and leave out bonds to metals.", "A label such as C1 counts that element's sites, in the structure's order.", "The formation energy is relative to graphite, H₂ molecules, O₂ molecules and N₂ molecules.", "Our list of phases has no other structure of this formula, so none was compared.", "In a crystal of molecules, the gap in r²SCAN+rVV10 was typically 35 to 45% narrower than by G₀W₀ in our tests."], "structure": {"cell": {"a": 6.309, "b": 9.444, "c": 10.493, "alpha": 96.9, "beta": 102.48, "gamma": 95.67}, "sites": [["C", "2i", 0.0513, 0.3947, 0.3738], ["C", "2i", 0.0796, 0.1792, 0.4717], ["C", "2i", 0.0983, 0.1239, 0.8109], ["C", "2i", 0.1209, 0.8542, 0.2224], ["C", "2i", 0.1474, 0.9966, 0.857], ["C", "2i", 0.1551, 0.5195, 0.333], ["C", "2i", 0.181, 0.3014, 0.4377], ["C", "2i", 0.1756, 0.6355, 0.6485], ["C", "2i", 0.1863, 0.7224, 0.2667], ["C", "2i", 0.2161, 0.0852, 0.1646], ["C", "2i", 0.2601, 0.7606, 0.6102], ["C", "2i", 0.2814, 0.9615, 0.2103], ["C", "2i", 0.313, 0.6478, 0.9662], ["C", "2i", 0.3779, 0.4999, 0.9769], ["H", "2i", 0.0629, 0.7493, 0.9193], ["H", "2i", 0.1752, 0.1027, 0.5196], ["H", "2i", 0.2293, 0.2035, 0.8038], ["H", "2i", 0.285, 0.5643, 0.6929], ["H", "2i", 0.3153, 0.9753, 0.8881], ["H", "2i", 0.3182, 0.4365, 0.8789], ["H", "2i", 0.3344, 0.17, 0.1505], ["H", "2i", 0.3572, 0.3265, 0.4626], ["H", "2i", 0.2865, 0.4485, 0.04], ["H", "2i", 0.4359, 0.7886, 0.6276], ["H", "2i", 0.4526, 0.9472, 0.2365], ["O", "2i", 0.0359, 0.6246, 0.2935], ["O", "2i", 0.0985, 0.6488, 0.9417], ["O", "2i", 0.4429, 0.7555, 0.9754], ["N", "2i", 0.0054, 0.1058, 0.1311], ["N", "2i", 0.1381, 0.8532, 0.5525], ["N", "2i", 0.3595, 0.5486, 0.3289], ["N", "2i", 0.38, 0.6806, 0.2861]], "relaxed_in": "r²SCAN+rVV10", "before_relaxation": {"source": "a measured one from the Crystallography Open Database", "space_group": "P-1", "cell": {"a": 6.439, "b": 9.546, "c": 11.041, "alpha": 94.8, "beta": 103.67, "gamma": 96.21}, "sites": [["C", "2i", 0.047, 0.3968, 0.3742], ["C", "2i", 0.0712, 0.1814, 0.4675], ["C", "2i", 0.0966, 0.1227, 0.8084], ["C", "2i", 0.1175, 0.8558, 0.2243], ["C", "2i", 0.1459, 0.9973, 0.8555], ["C", "2i", 0.1524, 0.5229, 0.3361], ["C", "2i", 0.1722, 0.3014, 0.4353], ["C", "2i", 0.1738, 0.6319, 0.6473], ["C", "2i", 0.1832, 0.7249, 0.2711], ["C", "2i", 0.208, 0.0826, 0.1632], ["C", "2i", 0.2584, 0.7556, 0.6103], ["C", "2i", 0.2728, 0.9617, 0.2102], ["C", "2i", 0.3189, 0.6475, 0.9686], ["C", "2i", 0.3828, 0.5037, 0.9909], ["H", "2i", 0.074, 0.743, 0.9233], ["H", "2i", 0.157, 0.113, 0.5099], ["H", "2i", 0.209, 0.1895, 0.8008], ["H", "2i", 0.271, 0.5698, 0.686], ["H", "2i", 0.291, 0.9805, 0.8808], ["H", "2i", 0.305, 0.439, 0.918], ["H", "2i", 0.31, 0.1544, 0.1509], ["H", "2i", 0.317, 0.321, 0.4562], ["H", "2i", 0.328, 0.468, 0.059], ["H", "2i", 0.416, 0.7804, 0.6241], ["H", "2i", 0.423, 0.95, 0.2325], ["O", "2i", 0.0337, 0.6266, 0.2947], ["O", "2i", 0.1095, 0.6497, 0.9464], ["O", "2i", 0.4443, 0.751, 0.969], ["N", "2i", 0.002, 0.1044, 0.1303], ["N", "2i", 0.1419, 0.8496, 0.5547], ["N", "2i", 0.3524, 0.5528, 0.3367], ["N", "2i", 0.3732, 0.6864, 0.2939]]}}, "values": {"formation_energy_eV_per_atom": -0.148, "energy_above_hull_meV_per_atom": 260, "cohesive_energy_eV_per_atom": 5.19, "band_gap_eV": 3.04, "gap_is_direct": false, "least_direct_gap_eV": 3.07, "density_g_per_cm3": 1.57, "volume_Å3_per_atom": 9.39, "magnetic_order": "none", "covalent_groups_of_non_metals_per_formula_unit": {"C12H8N4O": 2, "C4H6O4": 1}, "dimensions_of_bonding": 0, "is_polar": false, "nearest_neighbours_Å": {"H–O": 1.04, "C–H": 1.08, "C–O": 1.22, "C–N": 1.3, "C–C": 1.38}, "neighbours": {"C1 and C4": "3 C at 1.39 to 1.45 Å", "C2, C5, C10 and C11": "1 H at 1.08 to 1.09 Å, 1 N at 1.33 to 1.34 Å and 1 C at 1.38 to 1.39 Å (N–C–C 123 to 124°)", "C3, C7, C8 and C12": "1 H at 1.08 Å and 2 C at 1.38 to 1.40 Å (C–C–C 118 to 119°)", "C6 and C9": "1 N at 1.30 Å, 1 O at 1.35 to 1.36 Å and 1 C at 1.45 Å", "C13": "2 O at 1.22 and 1.32 Å (123° apart) and 1 C at 1.50 Å", "C14": "2 H at 1.09 Å (105° apart) and 2 C at 1.50 and 1.51 Å (C–C–C 113°)", "H1": "1 O at 1.04 Å, facing 1 N at 1.59 Å (O–H···N 174°)", "H2, H3, H4, H5, H6, H7, H8, H9, H10 and H11": "1 C at 1.08 to 1.09 Å", "O1": "2 C at 1.35 and 1.36 Å (103° apart)", "O2": "1 H at 1.04 Å and 1 C at 1.32 Å", "O3": "1 C at 1.22 Å", "N1 and N2": "2 C at 1.33 to 1.34 Å (117 to 119° apart)", "N3 and N4": "1 C at 1.30 Å and 1 N at 1.38 Å (C–N–N 107°)"}, "lowest_mixture_of_other_formulas": [{"formula": "NH4CH2O2N", "space_group": "Ibam", "share_of_atoms": 0.516, "formation_energy_eV_per_atom": -0.731, "structure_is_from": "the Materials Project"}, {"formula": "C", "share_of_atoms": 0.383}, {"formula": "NH3", "space_group": "P2_13", "share_of_atoms": 0.062, "formation_energy_eV_per_atom": -0.365, "structure_is_from": "the Materials Project"}, {"formula": "C3H6N6", "space_group": "P2_1/c", "share_of_atoms": 0.039, "formation_energy_eV_per_atom": -0.23}], "energy_above_that_mixture_meV_per_atom": 260}, "measured": ["Measured at an unlisted temperature: a = 6.439 Å, b = 9.546 Å, c = 11.041 Å, α = 94.80°, β = 103.67° and γ = 96.21° (Acta Crystallographica E, 2005; COD 2207289). The relaxed volume is 7.7% smaller. In the measured cell, the relaxed fractional coordinates put every atom but H within 0.16 Å of its measured place, and every H within 0.46 Å. A measured place of H is often rough, above all where it was found with X-rays, which hardly see H and put it too near the atom that it is bonded to."], "notes_on_the_results": {"notes": ["DFT reaches this structure both by itself and after a learned potential has taken the relaxation's first steps. No distortion of lower symmetry was looked for, except any that an order of spins or orbitals brings, so the crystal may be unstable against one.", "Its volume ends 8% smaller than in the measured structure from which it began. The calculation leaves out thermal and zero-point expansion.", "The strongest bonds, judged by their lengths, form separate C₁₂H₈ON₄ and C₄H₆O₄ groups, and the shortest contact between those is H–N at 1.59 Å. Between atoms other than H it is O–N at 2.63 Å.", "No moments survive from a start with parallel spins.", "The band gap is indirect, from the zone-boundary point k = (0.5, 0, 0) to a point near k = (0.05, 0.2, −0.14). The least direct gap lies at a point near k = (0.14, 0.24, −0.13). Here k is in the reciprocal axes of the conventional cell."]}, "run_times": {"relaxation_and_ground_state": ["The learned potential PET-MAD, first guess at the structure, which DFT may not use (64 atoms): 38 s on 4 vCPUs (AMD EPYC).", "r²SCAN+rVV10 single point, 2 runs (64 atoms, 16 k-points, spin-polarised): 21 to 27 s each on 16 vCPUs (Intel Xeon).", "r²SCAN+rVV10 relaxation, 5 runs (64 atoms): from 14 s (16 k-points, 2 steps) to 85 s (20 k-points, 12 steps) on 16 vCPUs (Intel Xeon), summing to 4.2 min.", "r²SCAN+rVV10 single point with band energies, 3 runs (64 atoms, 16 k-points): from 17 s (bands at 15 k-points) to 57 s (bands at 61 k-points) on 16 vCPUs (Intel Xeon), summing to 2.0 min.", "Together these used 1.9 vCPU-hours."]}}